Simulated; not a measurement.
{"formula": "Zn3In2O6", "space_group": "P1", "property": "elastic stiffness", "method": {"name": "r²SCAN, from the stresses under strains of about 1% with the atoms relaxed, at 0 K", "program": "dft", "known_error": "In our tests of r²SCAN on semiconductors and insulators without moments, the bulk modulus was typically 6% from the measured one (167 crystals), and the shear modulus 4%, mostly too high (57)."}, "notes": ["The constants are the independent ones, in Voigt's notation, with x along a and y in the plane of a and b.", "The first three moduli are a polycrystal's, as Hill's means of Reuss's and Voigt's bounds, and they give the sound speeds and the Debye temperature. The hydrostatic bulk modulus is a single crystal's, in the limit of zero pressure. The minimum conductivity is Cahill's estimate of what vibrations alone would carry in the same solid fully disordered, at high temperature, and isn't the crystal's.", "An elastically stable crystal can still have unstable vibrations.", "The remaining notes are on the crystal's structure and ground state.", "The gap of an oxide of Zn, Cd, In or tetravalent Sn in r²SCAN is often half the real one."], "values": {"bulk_modulus_GPa": 148, "shear_modulus_GPa": 45.6, "young_modulus_GPa": 124, "poisson_ratio": 0.36, "elastically_stable": true, "elastic_constants_GPa": {"C11": 230, "C12": 144, "C13": 107, "C22": 234, "C23": 107, "C33": 176, "C44": 46.4, "C55": 44.9, "C66": 45.1, "C14": -0.1, "C15": 5.4, "C16": -0.1, "C24": -0.5, "C25": -4.5, "C26": -0.3, "C34": -0.9, "C35": -2.1, "C36": 1.0, "C45": -0.4, "C46": -4.7, "C56": 0.1}, "density_g_per_cm3": 6.26, "hydrostatic_bulk_modulus_GPa": 144, "bulk_modulus_bounds_GPa": [144, 151], "shear_modulus_bounds_GPa": [45.2, 46.1], "universal_anisotropy_index": 0.15, "bulk_over_shear_modulus": 3.23, "young_moduli_along_x_y_z_GPa": [127, 131, 115], "linear_compressibilities_along_x_y_z_per_TPa": [1.61, 1.57, 3.74], "longitudinal_sound_speed_km_per_s": 5.77, "transverse_sound_speed_km_per_s": 2.7, "mean_sound_speed_km_per_s": 3.04, "debye_temperature_K": 389, "minimum_lattice_thermal_conductivity_W_per_m_K": 1.1}, "structure": {"cell": {"a": 5.816, "b": 6.728, "c": 14.282, "alpha": 83.35, "beta": 85.96, "gamma": 90.04}, "sites": [["Zn", "1a", 0, 0, 0], ["Zn", "1a", -0.0005, 0.488, 0.01], ["Zn", "1a", 0.0608, 0.1035, 0.6078], ["Zn", "1a", 0.1931, 0.7892, 0.8185], ["Zn", "1a", 0.262, 0.8922, 0.4332], ["Zn", "1a", 0.2618, 0.3894, 0.4301], ["Zn", "1a", 0.5024, 0.2494, 1.0027], ["Zn", "1a", 0.5632, 0.338, 0.6098], ["Zn", "1a", 0.6986, 0.5472, 0.8173], ["Zn", "1a", 0.701, 0.0471, 0.8123], ["Zn", "1a", 0.7562, 0.6412, 0.4349], ["Zn", "1a", 0.7611, 0.1413, 0.4315], ["In", "1a", 0.061, 0.5842, 0.6258], ["In", "1a", 0.126, 0.6946, 0.2216], ["In", "1a", 0.1321, 0.1923, 0.2179], ["In", "1a", 0.2029, 0.2886, 0.8136], ["In", "1a", 0.5002, 0.7478, 1.0002], ["In", "1a", 0.5611, 0.8534, 0.6311], ["In", "1a", 0.6303, 0.4409, 0.2228], ["In", "1a", 0.6325, 0.9461, 0.2189], ["O", "1a", 0.0258, 0.0299, 0.8182], ["O", "1a", 0.031, 0.5566, 0.7855], ["O", "1a", 0.0887, 0.6281, 0.4737], ["O", "1a", 0.0873, 0.1336, 0.4677], ["O", "1a", 0.1611, 0.7468, 0.9673], ["O", "1a", 0.1743, 0.2596, 0.9685], ["O", "1a", 0.2102, 0.853, 0.6413], ["O", "1a", 0.2365, 0.318, 0.6514], ["O", "1a", 0.2832, 0.4263, 0.2924], ["O", "1a", 0.286, 0.9247, 0.2941], ["O", "1a", 0.4762, 0.7104, 0.1472], ["O", "1a", 0.4776, 0.214, 0.144], ["O", "1a", 0.5307, 0.7997, 0.796], ["O", "1a", 0.5497, 0.2984, 0.8111], ["O", "1a", 0.5856, 0.38, 0.4685], ["O", "1a", 0.5874, 0.8835, 0.4761], ["O", "1a", 0.6736, 0.0131, 0.9688], ["O", "1a", 0.6848, 0.5021, 0.9657], ["O", "1a", 0.7087, 0.5777, 0.6396], ["O", "1a", 0.7393, 0.1047, 0.6496], ["O", "1a", 0.7814, 0.6776, 0.2956], ["O", "1a", 0.786, 0.1729, 0.2932], ["O", "1a", 0.9738, 0.4625, 0.1477], ["O", "1a", 0.9788, 0.9605, 0.1428]], "relaxed_in": "r²SCAN", "starting_structure": "a calculated one from the Materials Project"}, "ground_state": {"method": "r²SCAN", "program": "dft", "energy_above_hull_meV_per_atom": 42, "magnetic_order": "none"}, "run_times": {"this_property": ["r²SCAN relaxation in a fixed cell for the elastic constants, 13 runs (44 atoms, 36 k-points): from 36 s (5 steps) to 2.9 min (6 steps) on 16 vCPUs, summing to 23 min."]}}